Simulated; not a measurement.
{"material": "amorphous Si₇₈B₁₄Ca₈ oxynitride with 78% N", "nominal_atomic_percent": {"B": 6.01, "Ca": 3.43, "N": 44.54, "O": 12.56, "Si": 33.46}, "how_its_cells_were_made": "The learned potential PET-MAD-S 1.6 cooled 6 melts of about 99 atoms (starting temperature 3900 to 4300 K) at 110 to 120 K/ps, with its pressure corrected to DFT's, to 45% of their starting temperature, and then to 300 K in a few ps. VASP, in r²SCAN+rVV10 without spin, then relaxed each glass's atoms and volume at 0 K. Springs kept the hot anions from pairing. So fast a quench leaves more disorder than a real glass has, and the composition may really crystallise or unmix.", "cell": "Number 1 of 6. One cell's values scatter about the glass's.", "atoms_in_the_cell": {"B": 6, "Ca": 3, "N": 44, "O": 12, "Si": 33}, "structure": {"method": "A learned potential's quench, last relaxed in r²SCAN+rVV10 by our DFT code.", "cubic_cell_side_angstrom": 10.496, "positions_angstrom": {"B": [[4.87, 10.49, 4.71], [9.29, 8.43, 8.55], [2.95, 6.89, 2.24], [4.92, 4.12, 4.67], [0.71, 7.26, 2.4], [4.26, 2.79, 8.45]], "Ca": [[3.76, 8.49, 7.5], [1.1, 5.53, 8.09], [10.43, 4.46, 1.62]], "N": [[2.3, 10.21, 1.82], [9.28, 3.62, 7.07], [7.82, 2.34, 4.76], [3.86, 7.13, 1.17], [8.38, 7.92, 9.56], [9.63, 9.81, 8.32], [6.17, 9.51, 8.76], [1.66, 6.43, 1.59], [5.91, 5.16, 5.0], [4.74, 4.08, 8.94], [6.47, 3.18, 0.86], [9.44, 5.07, 9.52], [1.19, 2.42, 1.52], [5.81, 6.76, 9.92], [3.16, 7.6, 3.43], [3.14, 2.29, 7.67], [10.29, 3.34, 4.22], [0.34, 1.71, 8.74], [6.62, 8.5, 1.22], [2.96, 6.31, 9.19], [4.03, 1.94, 1.26], [6.37, 6.32, 2.41], [4.16, 10.04, 5.85], [8.95, 6.53, 1.4], [9.85, 7.36, 7.75], [9.84, 5.93, 5.78], [4.72, 9.91, 3.3], [2.7, 0.84, 9.93], [1.72, 10.3, 7.22], [7.47, 5.53, 7.49], [1.82, 7.26, 6.19], [6.52, 0.99, 1.99], [2.17, 1.62, 5.04], [5.3, 1.73, 9.18], [4.88, 6.5, 7.26], [9.89, 8.89, 5.66], [5.29, 3.68, 3.29], [10.19, 1.19, 6.09], [7.44, 7.46, 5.93], [1.95, 9.47, 4.45], [8.96, 2.35, 1.89], [1.16, 3.65, 6.54], [8.0, 1.01, 9.9], [10.36, 0.14, 0.56]], "O": [[5.56, 1.16, 4.82], [7.4, 3.35, 8.94], [0.25, 8.45, 1.98], [1.65, 8.45, 10.27], [10.49, 0.78, 3.36], [0.68, 6.97, 3.74], [3.85, 3.81, 5.46], [7.52, 10.1, 5.13], [7.06, 1.15, 7.15], [8.08, 4.5, 3.21], [8.26, 8.22, 3.48], [4.8, 10.01, 0.53]], "Si": [[9.66, 0.57, 9.53], [8.65, 3.0, 3.59], [2.51, 7.06, 0.1], [5.42, 2.46, 2.09], [1.93, 7.75, 4.59], [8.41, 4.39, 8.29], [6.23, 6.17, 6.37], [7.62, 1.82, 0.95], [2.67, 2.9, 6.08], [2.01, 1.1, 8.43], [6.72, 0.58, 8.62], [10.43, 2.44, 7.25], [8.86, 6.43, 10.27], [5.74, 9.98, 1.9], [0.17, 7.43, 6.2], [7.75, 7.4, 2.21], [10.21, 4.29, 5.69], [2.57, 0.01, 5.67], [6.7, 8.31, 9.76], [7.06, 1.13, 5.49], [2.42, 1.38, 1.18], [5.51, 7.02, 1.11], [4.6, 5.91, 8.78], [6.03, 3.29, 9.74], [10.39, 1.39, 1.83], [8.25, 8.7, 5.04], [6.51, 4.94, 3.39], [3.09, 9.39, 3.14], [10.45, 10.14, 6.78], [1.03, 9.44, 0.96], [8.58, 6.56, 6.82], [4.33, 0.91, 10.38], [0.46, 1.7, 4.61]]}}, "density": {"method": "The volume that VASP's r²SCAN+rVV10 gave after the learned potential's quench.", "known_error": "It was 4% from the measured density (root mean square) in 45 oxide glasses and dense films.", "g_per_cm3": 2.76}, "thermal_conductivity": {"method": "Calculated by the harmonic theory of Allen and Feldman, in r²SCAN+rVV10 without spin, by our plane-wave PAW DFT code. That relaxed the cell's atoms again at its volume, to 0.003 eV/Å, and found its force constants by perturbation theory, at 500 eV and Γ. They were interpolated to 4×4×4 wavevectors, with the long-ranged forces of the Born charges. A mode's diffusivity sums its couplings to the others by the heat flux, and we gave that sum's delta function a Gaussian's standard deviation of 1.9 meV, which is four spacings of the lower half of the modes. The modes have Bose–Einstein statistics, and the structure is frozen at every temperature. Anharmonicity, the long free paths of sound waves, any electrons' heat and a film's interfaces are left out.", "known_error": "It usually reads low, and it failed its check on films. For about 55 bulk oxide glasses at room temperature, it gave a median 0.8 of the measured value, and 0.65 to 1.1 for eight in ten. About a quarter of those were measured as diffusivities, which we multiplied by our own heat capacities. For 19 oxide and nitride films the median was 0.8 too, but that range was 0.5 to 1.6, and it predicted the changes between one laboratory's films no better than assuming none. In–Zn and In–Ga–Zn oxides read 0.45 to 0.75, and no oxide of Hf or Zr could be checked. Other temperatures are nearly unchecked, and the cold values can be much lower still, as Si₃N₄'s was at 100 K.", "at_300_k_w_per_m_k": 1.05, "along_x_y_and_z_at_300_k_w_per_m_k": [1.03, 0.974, 1.15], "by_temperature_w_per_m_k": {"100 K": 0.418, "150 K": 0.647, "200 K": 0.82, "250 K": 0.951, "300 K": 1.05, "400 K": 1.19, "500 K": 1.27, "600 K": 1.32}}, "dielectric_response": {"method": "Perturbation theory in r²SCAN+rVV10 by our DFT code, on a shifted 2×2×2 mesh, with the ions' part from the harmonic modes at Γ. One soft mode can dominate that part in a cell.", "known_error": "These weren't themselves checked against measurements. In 356 oxide cells both constants were a median 2% above those of a method in VASP, whose static constant erred by about 25% against measured oxides. That one was 1.6 to 1.8 times too high for five of nine films with much La or Zr, and only 0.4 to 0.6 of the four highest measured constants, those of Nb₂O₅, SrTa₂O₆, LaLuO₃ and a bismuth borate.", "electronic_dielectric_constant": 3.59, "static_dielectric_constant": 8.11, "mean_born_charges_e": {"B": 2.17, "Ca": 2.49, "N": -2.29, "O": -1.94, "Si": 3.14}}, "run_times": ["r²SCAN+rVV10 relaxation, perturbation theory with a field and Allen–Feldman sums in our DFT code (98 atoms): 321 s on 16 vCPUs (AMD EPYC)."]}